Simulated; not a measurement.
{"formula": "Cu5Ge2", "space_group": "Cmcm", "property": "relaxed structure and formation energy", "method": {"name": "r²SCAN", "program": "dft", "known_error": "On alloys and other crystals with few anions or none in our tests, it missed measured formation enthalpies by 0.05 eV per atom and volumes by 1.5% on average. Its competing phases and elements may have used any of our builds. Put on one zero, their energies agreed within 0.13 meV per atom in nine of ten, but about one magnetic run in fifty ended in another state."}, "notes": ["A learned potential took the relaxation's first steps, and DFT finished it. No distortion of lower symmetry was looked for, except any that an order of spins or orbitals brings, so the crystal may be unstable against one.", "The hull is built from a list of measured and predicted phases of these elements, in the same method. Most of those were relaxed by a learned potential and then loosely by DFT, which in a few left the potential's cell as it was.", "In our tests the cohesive energies of 22 transition metals missed by 0.4 eV per atom on average, and a compound carries its elements' errors in proportion.", "The states at the Fermi level are averaged over about 0.1 eV.", "A label such as Cu1 counts that element's sites, in the structure's order.", "The formation energy is relative to fcc Cu and diamond Ge."], "structure": {"cell": {"a": 3.691, "b": 27.29, "c": 3.683}, "sites": [["Cu", "4c", 0, 0.0323, 0.25], ["Cu", "4c", 0, 0.25, 0.25], ["Cu", "4c", 0, 0.468, 0.25], ["Cu", "4c", 0, 0.5967, 0.25], ["Cu", "4c", 0, 0.8148, 0.25], ["Ge", "4c", 0, 0.6851, 0.25], ["Ge", "4c", 0, 0.9038, 0.25]], "relaxed_in": "r²SCAN", "before_relaxation": {"source": "a calculated one from the Alexandria database", "space_group": "Cmcm", "cell": {"a": 3.735, "b": 27.796, "c": 3.698}, "sites": [["Cu", "4c", 0, 0.0322, 0.25], ["Cu", "4c", 0, 0.2499, 0.25], ["Cu", "4c", 0, 0.4679, 0.25], ["Cu", "4c", 0, 0.597, 0.25], ["Cu", "4c", 0, 0.8145, 0.25], ["Ge", "4c", 0, 0.6846, 0.25], ["Ge", "4c", 0, 0.9029, 0.25]]}}, "values": {"formation_energy_eV_per_atom": 0.073, "energy_above_hull_meV_per_atom": 73, "cohesive_energy_eV_per_atom": 3.82, "band_gap_eV": 0.0, "states_at_fermi_level_per_eV_per_atom": 0.34, "unenhanced_sommerfeld_coefficient_mJ_per_K2_per_mol_of_atoms": 0.79, "density_g_per_cm3": 8.29, "volume_Å3_per_atom": 13.25, "magnetic_order": "none", "dimensions_of_bonding": 3, "is_polar": false, "nearest_neighbours_Å": {"Cu–Ge": 2.41, "Cu–Cu": 2.54}, "neighbours": {"Cu1 and Cu3": "2 Ge at 2.54 Å and 10 Cu at 2.54 to 2.61 Å [cuboctahedron]", "Cu2": "8 Cu (2 at 2.55, 2 at 2.56 and 4 at 2.61 Å) and 4 Ge at 2.56 Å [cuboctahedron]", "Cu4 and Cu5": "5 Ge at 2.41 to 2.61 Å and 4 Cu at 2.55 to 2.56 Å", "Ge1 and Ge2": "9 Cu at 2.41 to 2.61 Å"}, "shortest_distances_of_other_pairs_Å": {"Ge–Ge": 3.56}, "lowest_mixture_of_other_formulas": [{"formula": "Cu", "share_of_atoms": 0.714}, {"formula": "Ge", "share_of_atoms": 0.286}], "energy_above_that_mixture_meV_per_atom": 73}, "notes_on_the_results": {"notes": ["Learned potentials relaxed some other structures of this formula and put them higher, and DFT didn't calculate them, so one may still be lower. The nearest are in space groups R-3m and R3m, and are estimated to lie about 10 and 10 meV per atom higher.", "The relaxed crystal is itself among the listed phases, one from Alexandria.", "No lower state came from starting with parallel spins."]}, "run_times": {"relaxation_and_ground_state": ["The learned potential PET-MAD, first guess at the structure, which DFT may not use (14 atoms): 14 s on 4 vCPUs (Intel Xeon).", "r²SCAN single point, 5 runs (14 atoms): from 17 s (192 k-points, light settings) to 68 s (484 k-points) on 4 vCPUs (Intel Xeon), summing to 3.0 min.", "r²SCAN relaxation (14 atoms, 196 k-points, 5 steps): 63 s on 4 vCPUs (Intel Xeon Platinum 8259CL).", "r²SCAN relaxation (14 atoms, 484 k-points, 5 steps): 24 s on 16 vCPUs (AMD EPYC).", "r²SCAN single point with band energies (14 atoms, 256 k-points, bands at 230 k-points): 15 s on 16 vCPUs (AMD EPYC).", "Together these used 27 vCPU-minutes."]}}